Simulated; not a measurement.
{"formula": "CuAl(SO4)2", "space_group": "C2/m", "property": "band gap", "method": {"name": "HSE06, without phonons or spin–orbit coupling, but for the values that name the coupling", "program": "dft"}, "notes": ["HSE06's band edges were sought on its k-mesh, at points where the ground state's bands lie at or near their edges, and where its own levels pointed to a narrower gap. So a place that symmetry doesn't fix is usually taken from those bands, and is only rough.", "Coordinates of k are in the reciprocal axes of the conventional cell.", "The remaining notes are on the crystal's structure and ground state.", "r²SCAN binds monovalent Cu in oxides too weakly against divalent Cu and the metal, by about 0.1 eV for each Cu atom in our test against measurement. So it makes Cu₂O unstable against CuO and Cu, though the real one is stable."], "values": {"band_gap_eV": 4.85, "gap_type": "indirect", "valence_top_at": "near k = (0, 0.56, 0.5)", "conduction_bottom_at": "Γ", "least_direct_gap_eV": 5.01, "least_direct_gap_at": "Γ", "band_gap_with_spin_orbit_eV": 4.82}, "structure": {"cell": {"a": 8.053, "b": 5.039, "c": 7.517, "beta": 100.28}, "sites": [["Cu", "2a", 0, 0, 0], ["Al", "2c", 0, 0, 0.5], ["S", "4i", 0.3196, 0, 0.2966], ["O", "4i", 0.2119, 0, 0.4353], ["O", "4i", 0.2252, 0, 0.1123], ["O", "8j", 0.0706, 0.262, 0.6786]], "relaxed_in": "r²SCAN", "starting_structure": "a calculated one, made by putting other elements into a structure from the Materials Project or the Crystallography Open Database and relaxing it with the learned potential PET-OMat"}, "ground_state": {"method": "r²SCAN", "program": "dft", "energy_above_hull_meV_per_atom": 44, "band_gap_eV": 3.25, "magnetic_order": "none"}, "notes_on_the_results": {"notes": ["The gap with spin–orbit coupling is HSE06's, less the 0.03 eV that the coupling takes from the gap in r²SCAN on this structure."], "on_the_method": {"known_error": "In our tests on crystals other than halides to which it gave 4 to 6 eV, HSE06 missed 14 measured band gaps by 0.4 eV on average, nearly always too narrow, and 28 edges of absorption by as much, either way."}}, "run_times": {"this_property": ["HSE06 single point with band energies (12 atoms, 36 k-points, bands at 4 k-points): 17 s on 16 vCPUs (AMD EPYC).", "r²SCAN+SOC single point with band energies (12 atoms, 64 k-points, with a search for the band edges over many further k-points): 13 s on 16 vCPUs (AMD EPYC).", "Together these used 8.0 vCPU-minutes.", "Of these, the runs added for a study of the band edges with spin–orbit coupling (methods run: r²SCAN+SOC) used 3.5 vCPU-minutes.", "A calculation may also rest on runs that weren't added for it."]}}